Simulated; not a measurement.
{"material": "TiCu₂Al on AlGaSb₂(001)", "family": "metallic compounds on III–V and II–VI semiconductors", "design": {"semiconductor": "AlGaSb2", "face": "(001)", "contact": "TiCu2Al"}, "name": "TiCu₂Al on AlGaSb₂(001)", "semiconductor": "AlGaSb2", "semiconductor_face": "(001)", "contact": "TiCu2Al", "contact_structure": "relaxed from COD 1541231", "contact_space_group": "Fm-3m", "spin": "none, so any magnetic order is left out", "terminating_element": null, "segregated_element": null, "method": "Periodic cells of alternating semiconductor and contact, each with two interfaces and its own orientation of the contact, which takes the strain. The learned potential PET-MAD chose each cell's endings and arrangement. Our DFT code then relaxed all but the semiconductor's middle in r²SCAN (with that build's own PAW datasets, at 480 eV). That build's own runs of the bulk crystals set its energies and levels against tables of the crystals' lattices, energies of formation and HSE06 band edges. Those tables and the comparison with measurements were made beforehand, with older builds of our DFT code. A barrier joins r²SCAN's Fermi level to the bulk's HSE06 band edges through the electrostatic potential in that middle, with spin–orbit coupling in the valence edge. It and the interface energy are means of the cell's two interfaces. The interface energy is against the bulk semiconductor and the strained contact, whose strain energy is the learned potential's, at the chemical potentials given, which are in the middle of any range that is left free, and against the pure element for any added atoms. That with no reservoir has each cell at the potentials that favour it least, of those that the two crystals allow with the difference between the two mixed elements held as given. A relaxation has settled once its forces are under 0.12 eV/Å and the next step promises under 0.03 eV, or once they are under 0.35 eV/Å and two steps have gained under 0.03 eV.", "check_against_measurements": {"summary": "This method failed its comparison with measurements on such contacts. Against 47 published barriers of cleanly laid contacts on III–V crystals, nearly all pure metals and two on an antimony-covered face, it was 0.30 eV off (root mean square), and 0.19 eV too low on average. The difference between two contacts on one crystal was 0.22 eV off, which is worse than the 0.17 eV of predicting none, though the difference between two semiconductors under one metal did beat that. These compounds, the ordered alloys and interface energies are unchecked. So these values are this method's, and aren't known to be a real contact's.", "properties": {}}, "notes": ["every interface is clean and at 0 K; the search lets the outer 3 to 4 Å of each crystal mix, which for a reactive metal can take up most or all of the contact, as that may be only 11 Å thick", "the search is short and can miss the lowest arrangement, and the barriers have no image lowering or band bending", "the k-mesh is shifted to leave out the zone's centre, so states at a band's very edge aren't sampled; a negative barrier means that the Fermi level lies in the band, and its size is rough", "VASP supplied the band edges' small steps from the k-mesh to the true extrema, and the spin–orbit shift", "the two mixed elements' chemical potentials differ as the energies of formation of AlSb and GaSb do, or as nearly as the contact allows", "AlGaSb₂ is an ordered crystal, which stands for the alloy with equal parts", "a parent compound's calculated gap is 0.2 to 0.4 eV too narrow, so this crystal's is probably narrower than the real alloy's"], "caution": "Some of these results are doubtful; see the notes after them.", "electron_barrier_eV": 0.47, "hole_barrier_eV": 0.38, "hse06_band_gap_eV": 0.85, "interface_energy_J_per_m2": 0.95, "interface_energy_with_no_reservoir_J_per_m2": 1.07, "values_are": "means over the cells", "cells_without_a_result": 0, "barrier_standard_error_eV": 0.1, "barrier_standard_error_is": "from the difference between a cell's two interfaces", "chemical_potentials_against_the_elements_eV": {"Al": -0.3, "Ga": -0.23, "Sb": -0.23, "Ti": -0.53, "Cu": -0.27}, "cells": [{"contact_face": "(100)", "contact_strains_percent": [3.0, 3.0], "area_angstrom2": 38.0, "formula": "Al16Cu17Ga8Sb18Ti8", "electron_barrier_eV": 0.53, "hole_barrier_eV": 0.32, "interface_energy_J_per_m2": 0.72, "rough_electron_barriers_at_the_semiconductors_upper_and_lower_faces_from_the_field_in_its_middle_eV": [0.73, 0.33], "k_mesh": [4, 4, 1], "largest_force_eV_per_angstrom": 0.034, "relaxation_settled": true, "thickest_mixed_layer_angstrom": 0.0, "contact_atoms": 33, "contact_atoms_over_3.6_angstrom_from_the_semiconductors": 24, "structure_from_the_learned_potential": {"lattice_angstrom": [[4.358, 4.358, 0.0], [-4.358, 4.358, 0.0], [2.187, -2.178, 38.916]], "species": ["Cu", "Cu", "Cu", "Cu", "Ti", "Al", "Ti", "Al", "Cu", "Cu", "Cu", "Sb", "Sb", "Al", "Al", "Sb", "Sb", "Ga", "Ga", "Sb", "Sb", "Al", "Al", "Sb", "Sb", "Ga", "Ga", "Sb", "Sb", "Al", "Al", "Sb", "Sb", "Ga", "Ga", "Sb", "Sb", "Al", "Al", "Sb", "Sb", "Ga", "Ga", "Sb", "Sb", "Cu", "Cu", "Al", "Al", "Ti", "Ti", "Cu", "Cu", "Cu", "Cu", "Ti", "Al", "Ti", "Al", "Cu", "Cu", "Cu", "Cu", "Ti", "Al", "Ti", "Al"], "cartesian_positions_angstrom": [[2.158, 6.541, -16.649], [0.002, 4.356, -16.604], [0.005, 8.704, -16.598], [2.166, 2.18, -16.582], [2.181, 4.431, -15.17], [-0.036, 2.177, -15.182], [-2.174, 4.29, -15.168], [0.003, 6.533, -15.163], [2.127, 2.187, -13.789], [0.009, 8.726, -13.796], [0.012, 4.34, -13.793], [-2.165, 4.261, -12.331], [2.196, 4.462, -12.327], [-2.175, 6.538, -10.864], [2.174, 6.544, -10.651], [-0.051, 6.537, -9.222], [0.048, 2.18, -9.23], [-0.0, 0.002, -7.69], [-0.001, 4.358, -7.69], [2.179, 4.358, -6.152], [-2.179, 4.358, -6.152], [2.179, 2.179, -4.608], [2.179, 6.537, -4.608], [0.0, 6.537, -3.064], [0.0, 2.179, -3.064], [0.0, 0.0, -1.532], [0.0, 4.358, -1.532], [2.179, 4.358, 0.0], [-2.179, 4.358, 0.0], [2.179, 2.179, 1.544], [2.179, 6.537, 1.544], [0.0, 6.537, 3.088], [0.0, 2.179, 3.088], [0.0, 0.0, 4.62], [0.0, 4.358, 4.62], [2.179, 4.358, 6.152], [-2.179, 4.358, 6.152], [2.176, 2.179, 7.696], [2.177, 6.537, 7.696], [-0.003, 2.175, 9.236], [-0.003, 6.532, 9.235], [-0.004, 8.71, 10.778], [-0.005, 4.353, 10.779], [2.176, 4.354, 12.332], [-2.183, 4.354, 12.332], [2.175, 6.533, 13.751], [-2.183, 6.533, 13.751], [-0.003, 2.179, 15.085], [-0.002, 6.535, 15.085], [2.173, 4.354, 15.11], [-2.184, 4.354, 15.11], [-0.004, 4.357, 16.55], [-0.004, -0.0, 16.545], [-2.179, 6.531, 16.552], [-2.178, 2.173, 16.552], [-0.001, 6.539, 18.002], [2.18, 4.355, 17.988], [-0.0, 2.176, 18.002], [-2.185, 4.356, 17.988], [-4.362, 4.357, 19.437], [-0.004, 4.358, 19.413], [-2.179, 2.176, 19.433], [-2.179, 6.533, 19.435], [-2.173, 4.354, 20.855], [0.003, 2.188, 20.871], [2.163, 4.355, 20.854], [0.004, 6.53, 20.872]]}, "structure_relaxed_in_r2scan": {"lattice_angstrom": [[4.358, 4.358, 0.0], [-4.358, 4.358, 0.0], [2.18, -2.181, 38.871]], "species": ["Cu", "Cu", "Cu", "Cu", "Ti", "Al", "Ti", "Al", "Cu", "Cu", "Cu", "Sb", "Sb", "Al", "Al", "Sb", "Sb", "Ga", "Ga", "Sb", "Sb", "Al", "Al", "Sb", "Sb", "Ga", "Ga", "Sb", "Sb", "Al", "Al", "Sb", "Sb", "Ga", "Ga", "Sb", "Sb", "Al", "Al", "Sb", "Sb", "Ga", "Ga", "Sb", "Sb", "Cu", "Cu", "Al", "Al", "Ti", "Ti", "Cu", "Cu", "Cu", "Cu", "Ti", "Al", "Ti", "Al", "Cu", "Cu", "Cu", "Cu", "Ti", "Al", "Ti", "Al"], "cartesian_positions_angstrom": [[2.171, 6.537, -16.616], [0.001, 4.36, -16.58], [0.001, 8.712, -16.58], [2.177, 2.179, -16.549], [2.178, 4.415, -15.156], [-0.03, 2.178, -15.178], [-2.18, 4.3, -15.157], [0.021, 6.537, -15.167], [2.16, 2.18, -13.806], [0.002, 8.723, -13.79], [0.002, 4.35, -13.79], [-2.177, 4.285, -12.329], [2.181, 4.433, -12.329], [-2.18, 6.538, -10.82], [2.174, 6.538, -10.659], [-0.039, 6.537, -9.212], [0.034, 2.179, -9.216], [-0.0, 0.001, -7.674], [-0.0, 4.357, -7.674], [2.179, 4.358, -6.152], [-2.179, 4.358, -6.152], [2.179, 2.179, -4.608], [2.179, 6.537, -4.608], [0.0, 6.537, -3.064], [0.0, 2.179, -3.064], [0.0, 0.0, -1.532], [0.0, 4.358, -1.532], [2.179, 4.358, 0.0], [-2.179, 4.358, 0.0], [2.179, 2.179, 1.544], [2.179, 6.537, 1.544], [0.0, 6.537, 3.088], [0.0, 2.179, 3.088], [0.0, 0.0, 4.62], [0.0, 4.358, 4.62], [2.179, 4.358, 6.152], [-2.179, 4.358, 6.152], [2.178, 2.179, 7.693], [2.178, 6.537, 7.693], [-0.002, 2.176, 9.234], [-0.002, 6.535, 9.234], [-0.002, 8.714, 10.771], [-0.002, 4.355, 10.771], [2.177, 4.355, 12.321], [-2.18, 4.355, 12.321], [2.177, 6.534, 13.766], [-2.181, 6.534, 13.766], [-0.002, 2.177, 15.112], [-0.002, 6.534, 15.112], [2.18, 4.355, 15.104], [-2.183, 4.355, 15.104], [-0.002, 4.355, 16.544], [-0.002, -0.003, 16.533], [-2.18, 6.534, 16.527], [-2.18, 2.176, 16.526], [-0.001, 6.53, 18.012], [2.181, 4.355, 17.961], [-0.001, 2.181, 18.013], [-2.186, 4.355, 17.961], [-4.362, 4.356, 19.409], [-0.003, 4.356, 19.4], [-2.179, 2.176, 19.409], [-2.179, 6.534, 19.409], [-2.183, 4.356, 20.818], [-0.0, 2.188, 20.856], [2.178, 4.356, 20.817], [0.0, 6.524, 20.856]]}}, {"contact_face": "(110)", "contact_strains_percent": [3.0, -2.8], "area_angstrom2": 76.0, "formula": "Al36Cu39Ga15Sb32Ti20", "electron_barrier_eV": 0.41, "hole_barrier_eV": 0.44, "interface_energy_J_per_m2": 1.18, "rough_electron_barriers_at_the_semiconductors_upper_and_lower_faces_from_the_field_in_its_middle_eV": [0.47, 0.36], "k_mesh": [4, 2, 1], "largest_force_eV_per_angstrom": 0.06, "relaxation_settled": true, "thickest_mixed_layer_angstrom": 0.3, "contact_atoms": 79, "contact_atoms_over_3.6_angstrom_from_the_semiconductors": 50, "structure_from_the_learned_potential": {"lattice_angstrom": [[4.358, 4.358, 0.0], [-8.716, 8.716, 0.0], [1.812, 2.448, 38.272]], "species": ["Ti", "Cu", "Al", "Ti", "Cu", "Ti", "Al", "Al", "Cu", "Cu", "Cu", "Cu", "Cu", "Cu", "Cu", "Al", "Al", "Cu", "Cu", "Al", "Ti", "Ti", "Ti", "Sb", "Sb", "Sb", "Sb", "Al", "Al", "Al", "Al", "Sb", "Sb", "Sb", "Sb", "Ga", "Ga", "Ga", "Ga", "Sb", "Sb", "Sb", "Sb", "Al", "Al", "Al", "Al", "Sb", "Sb", "Sb", "Sb", "Ga", "Ga", "Ga", "Ga", "Sb", "Sb", "Sb", "Sb", "Al", "Al", "Al", "Al", "Sb", "Sb", "Sb", "Sb", "Ga", "Ga", "Ga", "Ga", "Sb", "Sb", "Sb", "Sb", "Al", "Al", "Al", "Al", "Sb", "Sb", "Sb", "Sb", "Cu", "Ti", "Ga", "Ti", "Ga", "Ga", "Al", "Al", "Cu", "Cu", "Cu", "Cu", "Cu", "Cu", "Cu", "Cu", "Ti", "Al", "Al", "Cu", "Ti", "Al", "Ti", "Ti", "Ti", "Ti", "Al", "Al", "Al", "Cu", "Cu", "Cu", "Cu", "Cu", "Cu", "Ti", "Ti", "Ti", "Al", "Al", "Al", "Cu", "Cu", "Cu", "Cu", "Cu", "Cu", "Ti", "Ti", "Ti", "Al", "Al", "Al", "Cu", "Cu", "Cu", "Cu", "Cu", "Cu"], "cartesian_positions_angstrom": [[-3.045, 7.066, -16.612], [0.186, 1.656, -16.577], [-3.706, 12.209, -16.472], [-0.113, 4.237, -16.527], [-0.442, 6.834, -16.521], [-6.03, 10.01, -16.461], [-0.895, 9.317, -16.452], [2.059, 6.398, -16.472], [-5.586, 7.475, -16.438], [-2.706, 4.513, -16.412], [2.481, 3.912, -16.412], [-3.423, 9.649, -16.383], [-2.169, 8.086, -14.594], [-4.844, 11.094, -14.553], [-4.049, 6.183, -14.528], [-1.479, 5.67, -14.488], [1.287, 2.822, -14.462], [1.073, 5.37, -14.437], [-1.248, 3.109, -14.435], [-4.575, 8.613, -14.323], [-0.508, 0.551, -14.354], [0.45, 7.966, -14.283], [-2.305, 10.825, -14.213], [-6.821, 8.845, -12.647], [-1.634, 8.754, -12.256], [2.292, 4.386, -12.205], [-2.331, 4.33, -12.168], [-6.556, 6.675, -10.926], [-6.534, 10.841, -10.799], [-2.194, 6.602, -10.723], [2.172, 6.518, -10.618], [-4.33, 10.851, -9.298], [-4.42, 6.608, -9.268], [0.041, 2.146, -9.193], [-0.035, 6.532, -9.155], [-0.01, 8.758, -7.699], [-4.354, 8.73, -7.681], [0.001, -0.05, -7.7], [0.004, 4.336, -7.664], [-2.179, 8.716, -6.152], [-6.537, 8.716, -6.152], [2.179, 4.358, -6.152], [-2.179, 4.358, -6.152], [-2.179, 6.537, -4.608], [-2.179, 10.896, -4.608], [2.179, 2.179, -4.608], [2.179, 6.537, -4.608], [0.0, 6.537, -3.064], [-4.358, 6.537, -3.064], [-4.358, 10.896, -3.064], [0.0, 2.179, -3.064], [0.0, 8.716, -1.532], [-4.358, 8.716, -1.532], [0.0, 0.0, -1.532], [0.0, 4.358, -1.532], [-2.179, 8.716, 0.0], [-6.537, 8.716, 0.0], [2.179, 4.358, 0.0], [-2.179, 4.358, 0.0], [-2.179, 6.537, 1.544], [-2.179, 10.896, 1.544], [2.179, 2.179, 1.544], [2.179, 6.537, 1.544], [0.0, 6.537, 3.088], [-4.358, 6.537, 3.088], [-4.358, 10.896, 3.088], [0.0, 2.179, 3.088], [0.0, 8.716, 4.62], [-4.358, 8.716, 4.62], [0.0, 0.0, 4.62], [0.0, 4.358, 4.62], [-2.179, 8.716, 6.152], [-6.537, 8.716, 6.152], [2.179, 4.358, 6.152], [-2.179, 4.358, 6.152], [-2.114, 6.538, 7.701], [-2.172, 10.871, 7.68], [2.132, 2.201, 7.681], [2.286, 6.54, 7.705], [-4.332, 6.85, 9.138], [-4.396, 10.546, 9.134], [0.102, 6.38, 9.258], [0.036, 2.443, 9.411], [0.644, 4.582, 11.092], [-1.986, 6.067, 11.127], [-2.127, 8.647, 11.228], [-4.727, 8.74, 11.221], [-7.318, 9.451, 11.22], [0.396, 8.078, 11.354], [-2.756, 11.196, 11.428], [3.106, 5.188, 11.392], [-1.511, 3.38, 11.418], [-5.366, 11.362, 11.468], [-4.667, 6.097, 11.509], [1.915, 3.937, 13.216], [-0.039, 2.059, 13.253], [-0.892, 7.007, 13.382], [-3.804, 9.96, 13.428], [-2.997, 4.86, 13.381], [1.662, 6.547, 13.362], [-3.412, 7.374, 13.423], [-0.501, 4.524, 13.381], [-5.9, 7.748, 13.496], [-4.149, 12.566, 13.462], [-6.28, 10.266, 13.531], [-1.244, 9.558, 13.588], [0.952, 3.047, 15.456], [-1.957, 5.905, 15.48], [-4.846, 8.863, 15.55], [-2.693, 11.015, 15.562], [3.12, 5.21, 15.449], [0.239, 8.117, 15.499], [-7.402, 9.198, 15.595], [-1.608, 3.359, 15.455], [-4.488, 6.336, 15.568], [-2.33, 8.421, 15.575], [-5.203, 11.405, 15.566], [0.58, 5.598, 15.523], [1.686, 6.661, 17.581], [-1.228, 9.559, 17.624], [-4.138, 12.485, 17.627], [-6.314, 10.296, 17.632], [-0.5, 4.478, 17.575], [-3.411, 7.385, 17.617], [2.031, 4.109, 17.58], [-0.87, 7.009, 17.561], [-3.783, 9.926, 17.67], [-5.947, 7.759, 17.634], [-0.125, 1.952, 17.552], [-3.031, 4.853, 17.61], [-1.916, 5.95, 19.685], [-4.894, 8.834, 19.748], [0.936, 3.007, 19.676], [3.147, 5.233, 19.69], [0.218, 8.094, 19.689], [-2.676, 11.026, 19.729], [-1.596, 3.415, 19.659], [-4.452, 6.308, 19.673], [-7.421, 9.182, 19.75], [-5.216, 11.391, 19.681], [0.618, 5.55, 19.682], [-2.379, 8.462, 19.667]]}, "structure_relaxed_in_r2scan": {"lattice_angstrom": [[4.358, 4.358, 0.0], [-8.716, 8.716, 0.0], [1.808, 2.452, 38.246]], "species": ["Ti", "Cu", "Al", "Ti", "Cu", "Ti", "Al", "Al", "Cu", "Cu", "Cu", "Cu", "Cu", "Cu", "Cu", "Al", "Al", "Cu", "Cu", "Al", "Ti", "Ti", "Ti", "Sb", "Sb", "Sb", "Sb", "Al", "Al", "Al", "Al", "Sb", "Sb", "Sb", "Sb", "Ga", "Ga", "Ga", "Ga", "Sb", "Sb", "Sb", "Sb", "Al", "Al", "Al", "Al", "Sb", "Sb", "Sb", "Sb", "Ga", "Ga", "Ga", "Ga", "Sb", "Sb", "Sb", "Sb", "Al", "Al", "Al", "Al", "Sb", "Sb", "Sb", "Sb", "Ga", "Ga", "Ga", "Ga", "Sb", "Sb", "Sb", "Sb", "Al", "Al", "Al", "Al", "Sb", "Sb", "Sb", "Sb", "Cu", "Ti", "Ga", "Ti", "Ga", "Ga", "Al", "Al", "Cu", "Cu", "Cu", "Cu", "Cu", "Cu", "Cu", "Cu", "Ti", "Al", "Al", "Cu", "Ti", "Al", "Ti", "Ti", "Ti", "Ti", "Al", "Al", "Al", "Cu", "Cu", "Cu", "Cu", "Cu", "Cu", "Ti", "Ti", "Ti", "Al", "Al", "Al", "Cu", "Cu", "Cu", "Cu", "Cu", "Cu", "Ti", "Ti", "Ti", "Al", "Al", "Al", "Cu", "Cu", "Cu", "Cu", "Cu", "Cu"], "cartesian_positions_angstrom": [[-3.057, 7.063, -16.535], [0.173, 1.648, -16.576], [-3.711, 12.205, -16.46], [-0.126, 4.228, -16.542], [-0.438, 6.831, -16.5], [-6.051, 9.982, -16.395], [-0.909, 9.308, -16.429], [2.055, 6.391, -16.432], [-5.59, 7.462, -16.432], [-2.724, 4.505, -16.391], [2.48, 3.902, -16.427], [-3.427, 9.654, -16.393], [-2.186, 8.099, -14.549], [-4.856, 11.105, -14.547], [-4.065, 6.158, -14.482], [-1.482, 5.682, -14.5], [1.273, 2.807, -14.485], [1.042, 5.326, -14.433], [-1.234, 3.145, -14.445], [-4.581, 8.615, -14.332], [-0.524, 0.59, -14.34], [0.464, 7.915, -14.232], [-2.317, 10.838, -14.21], [-6.855, 8.823, -12.666], [-1.574, 8.786, -12.244], [2.276, 4.376, -12.213], [-2.288, 4.347, -12.172], [-6.562, 6.686, -10.914], [-6.542, 10.824, -10.817], [-2.173, 6.611, -10.726], [2.174, 6.51, -10.643], [-4.343, 10.851, -9.288], [-4.412, 6.619, -9.267], [0.038, 2.148, -9.196], [-0.021, 6.54, -9.15], [-0.009, 8.769, -7.701], [-4.354, 8.733, -7.678], [0.001, -0.048, -7.702], [0.006, 4.336, -7.664], [-2.179, 8.716, -6.152], [-6.537, 8.716, -6.152], [2.179, 4.358, -6.152], [-2.179, 4.358, -6.152], [-2.179, 6.537, -4.608], [-2.179, 10.896, -4.608], [2.179, 2.179, -4.608], [2.179, 6.537, -4.608], [0.0, 6.537, -3.064], [-4.358, 6.537, -3.064], [-4.358, 10.896, -3.064], [0.0, 2.179, -3.064], [0.0, 8.716, -1.532], [-4.358, 8.716, -1.532], [0.0, 0.0, -1.532], [0.0, 4.358, -1.532], [-2.179, 8.716, 0.0], [-6.537, 8.716, 0.0], [2.179, 4.358, 0.0], [-2.179, 4.358, 0.0], [-2.179, 6.537, 1.544], [-2.179, 10.896, 1.544], [2.179, 2.179, 1.544], [2.179, 6.537, 1.544], [0.0, 6.537, 3.088], [-4.358, 6.537, 3.088], [-4.358, 10.896, 3.088], [0.0, 2.179, 3.088], [0.0, 8.716, 4.62], [-4.358, 8.716, 4.62], [0.0, 0.0, 4.62], [0.0, 4.358, 4.62], [-2.179, 8.716, 6.152], [-6.537, 8.716, 6.152], [2.179, 4.358, 6.152], [-2.179, 4.358, 6.152], [-2.099, 6.534, 7.704], [-2.191, 10.881, 7.695], [2.11, 2.198, 7.689], [2.297, 6.54, 7.719], [-4.32, 6.828, 9.146], [-4.416, 10.587, 9.147], [0.105, 6.384, 9.286], [0.038, 2.427, 9.427], [0.658, 4.567, 11.104], [-1.954, 6.065, 11.157], [-2.124, 8.68, 11.126], [-4.746, 8.75, 11.201], [-7.326, 9.398, 11.172], [0.407, 8.063, 11.406], [-2.72, 11.19, 11.457], [3.106, 5.188, 11.42], [-1.497, 3.366, 11.452], [-5.301, 11.388, 11.49], [-4.616, 6.084, 11.515], [1.924, 3.947, 13.245], [-0.069, 2.046, 13.342], [-0.913, 6.996, 13.389], [-3.816, 9.945, 13.419], [-3.001, 4.885, 13.403], [1.642, 6.546, 13.345], [-3.405, 7.388, 13.411], [-0.499, 4.524, 13.385], [-5.879, 7.742, 13.502], [-4.137, 12.542, 13.476], [-6.291, 10.257, 13.484], [-1.267, 9.531, 13.527], [0.957, 3.038, 15.493], [-1.957, 5.929, 15.514], [-4.848, 8.845, 15.568], [-2.696, 11.014, 15.546], [3.11, 5.209, 15.438], [0.24, 8.108, 15.486], [-7.401, 9.204, 15.565], [-1.601, 3.371, 15.434], [-4.503, 6.306, 15.52], [-2.32, 8.447, 15.556], [-5.213, 11.393, 15.544], [0.574, 5.589, 15.515], [1.687, 6.669, 17.576], [-1.226, 9.554, 17.611], [-4.133, 12.49, 17.61], [-6.318, 10.288, 17.627], [-0.505, 4.474, 17.568], [-3.419, 7.38, 17.611], [2.046, 4.123, 17.584], [-0.856, 7.015, 17.567], [-3.778, 9.944, 17.665], [-5.953, 7.74, 17.637], [-0.144, 1.94, 17.552], [-3.044, 4.847, 17.598], [-1.948, 5.952, 19.668], [-4.88, 8.837, 19.716], [0.944, 3.01, 19.647], [3.143, 5.229, 19.688], [0.214, 8.095, 19.691], [-2.69, 11.029, 19.733], [-1.584, 3.42, 19.667], [-4.5, 6.301, 19.687], [-7.428, 9.174, 19.772], [-5.212, 11.396, 19.672], [0.592, 5.542, 19.665], [-2.364, 8.48, 19.67]]}}], "notes_on_the_results": {"notes": ["the search could add or remove atoms at the chemical potentials given, as if from a reservoir, and the interface energy includes what that gained; had the two crystals been their only source, with pure elements left over or the alloy's proportions shifted, the same cells would give 1.07 J/m², or less if those elements reacted in turn", "along (001) this ordered alloy is a stack of pure planes, and the search tried only three of each face's four endings, so which parent compound's layer meets the contact, and a surplus of up to a plane, may come from that limit or from only a slight preference"]}, "run_times": ["structure search with the learned potential PET-MAD, 2 runs (67 to 142 atoms): 396 to 648 s each on 16 vCPUs (AMD EPYC).", "r²SCAN relaxation of a contact's cell in our DFT code, 2 runs (67 to 142 atoms): 47 to 127 s each on 16 vCPUs (AMD EPYC).", "r²SCAN single point of a contact's cell in our DFT code, 2 runs (67 to 142 atoms): 111 s each on 16 vCPUs (Intel Xeon).", "r²SCAN single point of the bulk semiconductor in our DFT code (4 atoms): 7 s on 16 vCPUs (Intel Xeon).", "r²SCAN single points of the bulk references in our DFT code, 5 runs (1 to 4 atoms): 4 to 8 s each on 8 vCPUs (AMD EPYC, Intel Xeon).", "r²SCAN single points of the bulk references in our DFT code, 2 runs (1 to 2 atoms): 5 to 6 s each on 16 vCPUs (AMD EPYC)."]}